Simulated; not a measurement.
{"formula": "Cs3LaSm2S6", "space_group": "C2/m", "property": "band gap", "method": {"name": "HSE06, without phonons or spin–orbit coupling", "program": "our DFT code", "known_error": "In our tests on six semiconductors with 4f electrons in the core, HSE06's gap was narrower than the measured one, mostly an edge of absorption, by 0.35 eV on average and by up to 0.6."}, "notes": ["HSE06's band edges were sought on its k-mesh, at points where the ground state's bands lie at or near their edges, and where its own levels pointed to a narrower gap. So a place that symmetry doesn't fix is usually taken from those bands, and is only rough.", "Real 4f levels can lie within the gap, and absorb light below it.", "Coordinates of k are in the reciprocal axes of the conventional cell.", "The remaining notes are on the crystal's structure and ground state.", "Sm is calculated as trivalent, with its 4f electrons held in the core, so their moment and levels are left out. Its PAW file is pslibrary's, regenerated with an added f projector that was set by agreement with VASP.", "Sm's empty 4f level may really lie below the conduction band, and narrow the gap."], "values": {"band_gap_eV": 3.11, "gap_type": "indirect", "valence_top_at": "Γ", "conduction_bottom_at": "zone-boundary point k = (0, 1, 0)", "least_direct_gap_eV": 3.33, "least_direct_gap_at": "near k = (0.5, 0.39, −0.5)"}, "structure": {"cell": {"a": 7.276, "b": 12.602, "c": 8.398, "beta": 106.78}, "sites": [["Cs", "2a", 0, 0, 0], ["Cs", "4g", 0, 0.3344, 0], ["La", "2d", 0, 0.5, 0.5], ["Sm", "4h", 0, 0.1667, 0.5], ["S", "4i", 0.2214, 0, 0.6869], ["S", "8j", 0.233, 0.3295, 0.6875]], "relaxed_in": "r²SCAN+rVV10", "starting_structure": "a calculated one from the Alexandria database"}, "ground_state": {"method": "r²SCAN+rVV10", "program": "our DFT code", "energy_above_hull_meV_per_atom": 5, "band_gap_eV": 2.52, "magnetic_order_without_4f_moments": "none"}, "run_times": {"this_property": ["Our DFT code, HSE06 single point with band energies (12 atoms, 30 k-points, bands at 7 k-points): 5.8 min on 16 vCPUs (Intel Xeon)."]}}